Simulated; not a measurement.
{"formula": "NiPtGeO6", "space_group": "P-31c", "property": "lattice thermal conductivity", "of": {"temperature_K": 300}, "method": {"name": "the phonons' Boltzmann equation with three-phonon, four-phonon and isotope scattering but none by electrons or spins, and wave-like tunnelling between branches, on forces from r²SCAN+U", "program": "The DFT code, phono3py 4.13 and FourPhonon 1.3, with our own scripts for the force constants", "known_error": "In our test on six metals, against the lattice's part in published calculations that have the electrons' scattering, three came within 15% and three were about 2 to 4 times too high, and four carbides and nitrides that we checked for their high values were 4 to 9 times too high."}, "notes": ["The conductivity is a mean over directions, for the perfect lattice as it is at 0 K, whether or not that survives to this temperature.", "The force constants were fitted to the forces in 78 randomly displaced supercells, without the long-range forces of Born charges, which need a gap.", "The forces are those of the ferromagnetic state that was calculated, at 0 K. Heat that the spins carry is left out, and so is their scattering of phonons. That scattering would lower the lattice's part, above all where the spins are disordered.", "The strongest bonds set the cubic forces' share, which says little of a loosely held atom.", "The carriers' medians are weighted by the heat that each mode carries, and that of the free path needn't be the product of the other two. These medians follow whichever modes still carry the heat, so more scattering can raise them.", "Branches are counted from the lowest at each wavevector.", "The phonons' mesh has 405 wavevectors, and a listed mode's share of the heat is that of all its equivalent wavevectors together. The modes nearest Γ also stand for the longer waves that the mesh misses, so their shares, and those of the lowest frequencies, depend on the mesh.", "Tunnelling between branches is in the conductivity, and is left out of the shares of the heat and of the medians.", "The crystal is taken as perfectly ordered, and any mixing of its elements on one kind of site, as in a solid solution, would usually lower the conductivity, and greatly if their masses differ widely.", "The heat capacity and the diffusivity too are the vibrations' alone.", "The supercells' electrons are smeared by 0.2 eV, which weakens any anomaly that comes from the Fermi surface.", "Wavevectors q are in the reciprocal axes of the conventional cell.", "The values leave out spin–orbit coupling.", "The remaining notes are on the crystal's structure and ground state.", "The magnetic orders were compared without spin–orbit coupling, which is strong on Pt, and can change which is lowest.", "r²SCAN+U can choose the wrong magnetic order, or give one to a crystal that really has none."], "caution": "Some of these results are doubtful; see the notes after them.", "values": {"conductivity_W_per_m_K": 13, "conductivity_by_axis_W_per_m_K": {"a": 15, "b": 15, "c": 8.3}, "isotopically_pure_conductivity_W_per_m_K": 13, "conductivity_in_100_nm_grains_W_per_m_K": 7.1, "conductivity_by_axis_within_one_100_nm_grain_W_per_m_K": {"a": 8.3, "b": 8.3, "c": 4.6}, "frequency_below_which_heat_is_carried_in_100_nm_grains_cm-1": {"50%": 90, "90%": 191}, "percent_of_heat_by_the_lowest_three_branches_in_100_nm_grains": 57, "lattice_thermal_diffusivity_mm2_per_s": 4.2, "isochoric_heat_capacity_MJ_per_m3_K": 2.97, "heat_carriers": {"median_free_path_nm": 60, "median_speed_km_per_s": 3.0, "median_lifetime_ps": 19, "percent_of_heat_capacity_that_carries_half_the_heat": 1.0}, "frequency_below_which_heat_is_carried_cm-1": {"50%": 67, "90%": 140}, "percent_of_heat_by_frequency_cm-1": {"0 to 50": 22, "50 to 75": 32, "75 to 100": 17, "100 to 125": 13, "125 to 150": 8, "150 to 175": 2, "175 to 200": 1, "200 to 225": 0, "over 225": 5}, "percent_of_heat_by_branch": {"1": 23, "2": 24, "3": 23, "4": 6, "5": 9, "6": 7, "7 to 54": 8}, "modes_that_carry_the_most_heat": [{"branch": 3, "at": "q = (1/9, 0, 0)", "equivalent_wavevectors": 6, "frequency_cm-1": 57, "speed_km_per_s": 6.5, "lifetime_ps": 44, "percent_of_heat": 9.1}, {"branch": 1, "at": "q = (1/9, 0, 1/5)", "equivalent_wavevectors": 12, "frequency_cm-1": 35, "speed_km_per_s": 2.9, "lifetime_ps": 88, "percent_of_heat": 6.4}, {"branch": 3, "at": "q = (1/9, 0, 1/5)", "equivalent_wavevectors": 12, "frequency_cm-1": 67, "speed_km_per_s": 5.8, "lifetime_ps": 19, "percent_of_heat": 5.3}, {"branch": 2, "at": "q = (1/9, 0, 0)", "equivalent_wavevectors": 6, "frequency_cm-1": 31, "speed_km_per_s": 3.6, "lifetime_ps": 69, "percent_of_heat": 4.5}, {"branch": 3, "at": "q = (0, 0, 1/5)", "equivalent_wavevectors": 2, "frequency_cm-1": 37, "speed_km_per_s": 4.6, "lifetime_ps": 100, "percent_of_heat": 3.4}, {"branch": 2, "at": "q = (1/9, 0, 1/5)", "equivalent_wavevectors": 12, "frequency_cm-1": 39, "speed_km_per_s": 3.5, "lifetime_ps": 31, "percent_of_heat": 3.1}, {"branch": 2, "at": "q = (1/9, 1/9, 0)", "equivalent_wavevectors": 6, "frequency_cm-1": 52, "speed_km_per_s": 3.5, "lifetime_ps": 37, "percent_of_heat": 1.6}, {"branch": 1, "at": "q = (1/9, 0, 0)", "equivalent_wavevectors": 6, "frequency_cm-1": 26, "speed_km_per_s": 3.1, "lifetime_ps": 33, "percent_of_heat": 1.6}], "heat_capacity_weighted_anharmonic_linewidth_percent_of_frequency": 1.1, "cubic_forces_at_classical_thermal_displacements_percent_of_harmonic": 13, "four_phonon_percent_of_heat_carrying_phonons_scattering": 3, "tunnelling_percent_of_conductivity": 2}, "structure": {"cell": {"a": 5.021, "c": 8.45}, "sites": [["Ni", "2b", 0, 0, 0], ["Pt", "2c", "1/3", "2/3", 0.25], ["Ge", "2d", "2/3", "1/3", 0.25], ["O", "12i", 0.0121, 0.353, 0.6309]], "relaxed_in": "r²SCAN+U (U = 2.4 eV on Ni)", "starting_structure": "a calculated one from the Alexandria database"}, "ground_state": {"method": "r²SCAN+U", "program": "dft", "energy_above_hull_meV_per_atom": 113, "magnetic_order": "ferromagnetic"}, "notes_on_the_results": {"notes": ["Its phonons live so long that scattering by electrons, which is left out, may well dominate. So the conductivity may be several times too high, and fall too fast with temperature.", "In r²SCAN+U the crystal has no gap, or one of under 0.1 eV. Heat that electrons carry, which is most of a good metal's, is left out, and so is their scattering of phonons. In our test, InAs, InSb and black phosphorus, whose calculated gaps are under 0.1 eV, came within 13% of their measured conductivities. Cu, TiC and θ-TaN came within 15% of the lattice's part in published calculations that have that scattering, but W was 4 times as high. Al was about 2 to 3.5 times as high as published even without it. TiN, HfN, TaC and NbC, which were checked for their high values, were 4 to 9 times as high as published lattice parts.", "The conductivity would be 3% higher without four-phonon scattering, and unchanged in the relaxation-time approximation.", "Our own correction for the longest sound waves, which phono3py's mesh samples poorly, gives 14% of the conductivity.", "The grains' walls are taken to scatter every phonon. The conductivity in grains includes 0.22 W/(m K) of tunnelling, which was calculated again with the walls' scattering added to the modes' widths. The values by axis within one grain include tunnelling.", "By the fitted force constants, the lowest optical mode at Γ is 88 cm⁻¹, moving the atoms mostly perpendicular to c, with 58% of its kinetic energy on Pt, 22% on Ge and 21% on O; and the lowest mode of the waves that double the cell, at A, is 59 cm⁻¹, moving the atoms mostly perpendicular to c, with 50% of its kinetic energy on Pt, 22% on O and 19% on Ge. A mode can be low because its atoms are heavy, so these shares needn't show which atom is held most loosely.", "A separate calculation of its harmonic spectrum, by frozen waves, found no imaginary mode at its own wavevectors.", "The remaining notes are on the crystal's structure and ground state.", "The Ni ions lie on a symmetry axis and, by a rough count from the net moment, may have their d level partly filled. Uniform strains that split it led to no clearly lower state, but no run started from a Jahn–Teller distortion that alternates from ion to ion. So r²SCAN+U could have missed a gap that needs such a distortion, or an order of the orbitals or charges.", "The crystal comes out as a metal with its U, which suits insulators: a U favours moments, and an order of charges or orbitals that would open a gap can be missed."]}, "run_times": {"this_property": ["Drawing of randomly displaced supercells: 2 s on 4 vCPUs (AMD EPYC).", "r²SCAN+U single point, 82 runs (spin-polarised): from 44 s (54 atoms, 3×3×3 k-mesh) to 5.2 min (90 atoms, 48 k-points) on 16 vCPUs (AMD EPYC), summing to 2.5 h.", "phono3py and FourPhonon, phonon Boltzmann transport with three-phonon scattering and randomly sampled four-phonon processes, after a fit of force constants to given forces (18 atoms, 405 three-phonon q-points): 5.2 min on 16 vCPUs (AMD EPYC).", "Together these used 42 vCPU-hours."]}}